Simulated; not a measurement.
{"formula": "CaAu3Bi", "space_group": "Cmcm", "property": "relaxed structure and formation energy", "method": {"name": "r²SCAN", "program": "dft", "known_error": "On compounds other than oxides and halides in our tests, it missed measured formation enthalpies by 0.06 eV per atom and volumes by 1.6% on average. Its competing phases and elements may have used any of our builds. Put on one zero, their energies agreed within 0.13 meV per atom in nine of ten, but about one magnetic run in fifty ended in another state."}, "notes": ["A learned potential took the relaxation's first steps, and DFT finished it. No distortion of lower symmetry was looked for, except any that an order of spins or orbitals brings, so the crystal may be unstable against one.", "The values with spin–orbit coupling rest on a further run, with no atom moved. All the others leave it out. In our tests on four compounds of Pb, formation energies lay 0.12 eV per atom below measured enthalpies on average without the coupling, and 0.03 below with it.", "The hull is built from a list of measured and predicted phases of these elements, in the same method. Most of those were relaxed by a learned potential and then loosely by DFT, which in a few left the potential's cell as it was.", "In our tests the cohesive energies of 22 transition metals missed by 0.4 eV per atom on average, and a compound carries its elements' errors in proportion.", "Without spin–orbit coupling, which lowers free atoms of Tl, Pb, Bi and Po, the cohesive energy is too high.", "The states at the Fermi level are averaged over about 0.1 eV.", "A label such as Au1 counts that element's sites, in the structure's order.", "The formation energy is relative to fcc Ca, fcc Au and rhombohedral Bi.", "Our list of phases has no other structure of this formula, so none was compared."], "values": {"formation_energy_eV_per_atom": -0.429, "energy_above_hull_meV_per_atom": 81, "cohesive_energy_eV_per_atom": 3.36, "band_gap_eV": 0.0, "states_at_fermi_level_per_eV_per_atom": 0.43, "unenhanced_sommerfeld_coefficient_mJ_per_K2_per_mol_of_atoms": 1.01, "density_g_per_cm3": 11.9, "volume_Å3_per_atom": 23.44, "magnetic_order": "none", "formation_energy_with_spin_orbit_eV_per_atom": -0.409, "band_gap_with_spin_orbit_eV": 0.0, "states_at_fermi_level_with_spin_orbit_per_eV_per_atom": 0.43, "dimensions_of_bonding": 3, "is_polar": false, "nearest_neighbours_Å": {"Au–Au": 2.67, "Au–Bi": 3.0, "Ca–Au": 3.2}, "neighbours": {"Ca": "12 Au (8 at 3.20, 2 at 3.39 and 2 at 3.56 Å) and 2 Ca at 3.71 Å", "Au1": "3 Au (1 at 2.67 and 2 at 2.82 Å), 2 Bi at 3.06 Å and 4 Ca at 3.20 Å", "Au2": "3 Au (1 at 2.67 and 2 at 2.70 Å) and 6 Ca (4 at 3.20 and 2 at 3.39 Å)", "Au3": "2 Au at 2.82 Å, 5 Bi (4 at 3.00 and 1 at 3.12 Å) and 2 Ca at 3.56 Å", "Bi": "7 Au (4 at 3.00, 2 at 3.06 and 1 at 3.12 Å)"}, "shortest_distances_of_other_pairs_Å": {"Bi–Bi": 3.71}, "lowest_mixture_of_other_formulas": [{"formula": "CaAu6", "space_group": "C2/c", "share_of_atoms": 0.56, "formation_energy_eV_per_atom": -0.388, "structure_is_from": "OQMD"}, {"formula": "CaAuBi", "space_group": "F-43m", "share_of_atoms": 0.36, "formation_energy_eV_per_atom": -0.813, "structure_is_from": "the Materials Project"}, {"formula": "Bi", "share_of_atoms": 0.08}], "energy_above_that_mixture_meV_per_atom": 81}, "structure": {"cell": {"a": 3.706, "b": 28.177, "c": 4.489}, "sites": [["Ca", "4c", 0, 0.0741, 0.25], ["Au", "4c", 0, 0.3787, 0.25], ["Au", "4c", 0, 0.4735, 0.25], ["Au", "4c", 0, 0.6818, 0.25], ["Bi", "4c", 0, 0.7925, 0.25]], "relaxed_in": "r²SCAN", "before_relaxation": {"source": "a calculated one from the Alexandria database", "space_group": "Cmcm", "cell": {"a": 3.714, "b": 28.199, "c": 4.584}, "sites": [["Ca", "4c", 0, 0.0754, 0.25], ["Au", "4c", 0, 0.3784, 0.25], ["Au", "4c", 0, 0.4742, 0.25], ["Au", "4c", 0, 0.681, 0.25], ["Bi", "4c", 0, 0.7913, 0.25]]}}, "notes_on_the_results": {"notes": ["No lower state came from starting with parallel or opposed spins."]}, "run_times": {"relaxation_and_ground_state": ["The learned potential PET-MAD, first guess at the structure, which DFT may not use (10 atoms): 13 s on 4 vCPUs (AMD EPYC).", "r²SCAN single point, 7 runs (10 atoms): from 15 s (60 k-points, spin-polarised) to 54 s (160 k-points, spin-polarised, light settings) on 4 vCPUs (Intel Xeon), summing to 3.5 min.", "r²SCAN single point, 5 runs: from 12 s (10 atoms, 495 k-points) to 72 s (20 atoms, 100 k-points, spin-polarised, light settings) on 16 vCPUs, summing to 3.6 min.", "r²SCAN relaxation, 2 runs (10 atoms): 8 s (160 k-points, 6 steps) and 31 s (495 k-points, 5 steps) on 16 vCPUs.", "r²SCAN single point with band energies (10 atoms, 336 k-points, bands at 179 k-points): 20 s on 16 vCPUs (Intel Xeon).", "r²SCAN single point with density of states (10 atoms, 100 k-points, 800-point k-mesh for the density of states): 13 s on 16 vCPUs (AMD EPYC).", "r²SCAN+SOC single point with density of states (10 atoms, 100 k-points, 800-point k-mesh for the density of states): 84 s on 16 vCPUs (Intel Xeon).", "Together these used 1.9 vCPU-hours."]}}